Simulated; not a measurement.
{"formula": "CoSn(SO4)2", "space_group": "P-1", "property": "magnetic ground state among collinear orders", "method": {"name": "r²SCAN+U (U = 2.3 eV on Co)", "program": "dft", "known_error": "On oxides and halides with a U in our tests, it told rightly whether a magnet has a net moment or is an antiferromagnet in 158 of 184, missed measured ordered moments by 0.3 μB on average, and gave an order to 10 of 11 that really have none. Its competing phases and elements may have used one too. Put on one zero, their energies agreed within 0.13 meV per atom in nine of ten, but about one magnetic run in fifty ended in another state."}, "notes": ["The moments are spins alone, and a site's is that within a sphere whose radius is about 0.4 of its atom's shortest bond.", "The values with spin–orbit coupling rest on a further run, with no atom moved and the spins started along c. All the others leave it out.", "The crystal's structure is within 0.1 Å of space group C2/m.", "In our tests on oxides, the gap in r²SCAN with a U missed measured ones by 0.5 eV on average, and was about as often too wide as too narrow.", "With a U, an order of the d orbitals can distort a crystal far more than it really does."], "caution": "Some of these results are doubtful; see the notes after them.", "values": {"magnetic_order": "antiferromagnetic", "kind_of_order_is_decided_in_this_method": true, "net_moment_μB_per_formula_unit": 0.0, "site_moments_μB": {"Co": [2.62, -2.62]}, "with_spin_orbit": {"sizes_of_spin_moments_μB": {"Co": 2.62}}, "without_it_on_the_same_k_points": {"sizes_of_spin_moments_μB": {"Co": 2.62}}, "list_of_orders": [{"order": "the ground state's order (spins opposed in none of the Co–Co pairs at 4.81 Å, all at 4.83 Å and all at 7.40 Å)", "energy_meV_per_magnetic_atom": -1.7}, {"order": "spins opposed in none of the Co–Co pairs at 4.81 Å, all at 4.83 Å and none at 7.40 Å", "energy_meV_per_magnetic_atom": -1.7}, {"order": "spins opposed in all of the Co–Co pairs at 4.81 Å, none at 4.83 Å and all at 7.40 Å", "energy_meV_per_magnetic_atom": -1.7}, {"order": "spins opposed in all of the Co–Co pairs at 4.81 Å, none at 4.83 Å and none at 7.40 Å", "energy_meV_per_magnetic_atom": -1.7}, {"order": "parallel spins", "energy_meV_per_magnetic_atom": 0}]}, "structure": {"cell": {"a": 4.807, "b": 4.83, "c": 7.403, "alpha": 87.06, "beta": 86.69, "gamma": 65.9}, "sites": [["Co", "1a", 0, 0, 0], ["Sn", "1b", 0, 0, 0.5], ["S", "2i", 0.3674, 0.3687, 0.7787], ["O", "2i", 0.237, 0.7078, 0.7876], ["O", "2i", 0.2472, 0.2459, 0.9327], ["O", "2i", 0.2934, 0.7509, 0.2123], ["O", "2i", 0.2984, 0.2942, 0.6001]], "relaxed_in": "r²SCAN+U (U = 2.3 eV on Co)", "starting_structure": "a calculated one from the Alexandria database"}, "ground_state": {"method": "r²SCAN+U", "program": "dft", "energy_above_hull_meV_per_atom": 49}, "notes_on_the_results": {"notes": ["By their coarse meshes of k-points, the list's energies can be several meV off.", "The crystal's relaxation began in space group C2/m with 12 atoms in the primitive cell, and didn't keep that symmetry.", "Spins are parallel out to 4.81 Å, and opposed in all of the Co–Co pairs at 4.83 Å and in all at 5.24 Å. The spins form alternating (011) layers, 3.8 Å apart.", "This is the lowest state found from nine collinear starts. The list's distances and energies, per Co, are from rougher runs with fewer k-points, on the structure relaxed from parallel spins. With the full k-points, and relaxed only where that promised a gain, this state lies 1.7 meV per Co below parallel spins. Relaxing this order promised next to no gain, so its structure is the one to which the parallel start relaxed. The list leaves out further states, from 0.0 up.", "The electrons with a U may settle in several states, and this is the lowest that a search found in this cell. The orbitals with a U have less symmetry than the starting structure, and the atoms were free to follow."]}}